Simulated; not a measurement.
{"formula": "LaPd4Al8", "space_group": "I4/mmm", "property": "electric field gradients and quadrupole couplings", "method": {"name": "r²SCAN", "program": "our DFT code", "known_error": "In our tests on 74 crystals, 83 quadrupole couplings of various elements lay typically 10% from the measured ones, and within 25% four times in five, though small ones can be far off."}, "notes": ["The gradients are for atoms at rest. Vzz is the tensor's principal value of largest size. A coupling is the size of eQVzz/h, for the isotope's tabulated quadrupole moment Q (Stone, IAEA, INDC(NDS)-0833, 2021). A site's number counts its element's sites in the structure's order.", "The gradient at Pd is what is left of large parts that cancel. In our repeats of gradients over 0.3 × 10²¹ V/m² that passed our other checks, our DFT code's and VASP's sizes differed by over a quarter at 3 of 36 sites of Pd and 12 of 55 of Pt."], "caution": "Some of these results are doubtful; see the notes after them.", "values": {"sites": {"La": {"Vzz_1e21_V_per_m2": 5.21, "asymmetry": 0.0, "isotope": "139La", "quadrupole_coupling_size_MHz": 26.0, "highest_NQR_line_MHz": 5.56}, "Pd": {"Vzz_1e21_V_per_m2": -5.65, "asymmetry": 0.39, "isotope": "105Pd", "quadrupole_coupling_size_MHz": 90.2, "highest_NQR_line_MHz": 26.3}, "Al1": {"Vzz_1e21_V_per_m2": 2.47, "asymmetry": 0.36, "Vzz_axis": "along c", "isotope": "27Al", "quadrupole_coupling_size_MHz": 8.76, "highest_NQR_line_MHz": 2.57}, "Al2": {"Vzz_1e21_V_per_m2": 1.74, "asymmetry": 0.69, "Vzz_axis": "at right angles to c", "isotope": "27Al", "quadrupole_coupling_size_MHz": 6.16, "highest_NQR_line_MHz": 1.72}}}, "structure": {"cell": {"a": 8.914, "c": 5.4}, "sites": [["La", "2a", 0, 0, 0], ["Pd", "8f", 0.25, 0.25, 0.25], ["Al", "8i", 0.3504, 0, 0], ["Al", "8j", 0.2753, 0.5, 0]], "relaxed_in": "r²SCAN", "starting_structure": "a calculated one from the Alexandria database"}, "ground_state": {"method": "r²SCAN", "program": "our DFT code", "energy_above_hull_meV_per_atom": 37, "magnetic_order": "none"}, "notes_on_the_results": {"notes": ["By Löwdin's projections, Al1's p orbital along the axis of Vzz holds 0.63 electrons, and the two across it 0.78 each on average; Al2's p orbital along the axis of Vzz holds 0.67 electrons, and the two across it 0.79 each on average. These counts move charge from anions to cations, so they compare only between sites with like neighbours, and to about 0.03 electron. In our tests an imbalance of under 0.2 electron followed the gradient poorly.", "At La and Pd, a coarser mesh of k-points may change the gradient by up to a quarter, or by 0.04 × 10²¹ V/m² where it is small."]}, "run_times": {"this_property": ["Our DFT code, r²SCAN single point with electric field gradients (13 atoms, 864 k-points): 9 s on 16 vCPUs (AMD EPYC).", "Our DFT code, r²SCAN single point with electric field gradients (13 atoms, 384 k-points): 17 s on 4 vCPUs (AMD EPYC).", "Our DFT code, r²SCAN single point (13 atoms, 384 k-points): 17 s on 4 vCPUs (AMD EPYC).", "Together these used 4.7 vCPU-minutes."]}}